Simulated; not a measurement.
{"formula": "Ti2Rh2SbAs", "space_group": "Pm", "property": "point defect", "of": {"defect": "S on As's site", "site": ["As", "1b", 0.1212, 0.5, 0.8745]}, "method": {"name": "r²SCAN supercell at one k-point, searched from several starting structures in PBEsol, corrected for its size, and set against HSE06's band edges", "program": "VASP 6.6.1, with our DFT code for the band edges and the permittivity, and pydefect 0.10.1 for the correction"}, "notes": ["Only the nearest neighbours are listed, so longer bonds may be left out."], "caution": "Some of these results are doubtful; see the notes after them.", "structure": {"cell": {"a": 10.365, "b": 4.228, "c": 10.377, "beta": 109.5}, "sites": [["Ti", "1a", 0, 0, 0], ["Ti", "1a", 0.242, 0, 0.7521], ["Ti", "1a", 0.4932, 0, 0.4865], ["Ti", "1a", 0.7484, 0, 0.2462], ["Ti", "1b", 0.1203, 0.5, 0.363], ["Ti", "1b", 0.3678, 0.5, 0.1224], ["Ti", "1b", 0.6268, 0.5, 0.8768], ["Ti", "1b", 0.8684, 0.5, 0.6208], ["Rh", "1a", 0.2417, 0, 0.9986], ["Rh", "1a", 0.4967, 0, 0.7472], ["Rh", "1a", 0.7386, 0, 0.4892], ["Rh", "1a", 0.9984, 0, 0.2416], ["Rh", "1b", 0.1186, 0.5, 0.6287], ["Rh", "1b", 0.3684, 0.5, 0.3623], ["Rh", "1b", 0.6286, 0.5, 0.1279], ["Rh", "1b", 0.8779, 0.5, 0.8781], ["Sb", "1a", 0.4963, 0, 0.9988], ["Sb", "1a", 0.7474, 0, 0.7461], ["Sb", "1a", 0.9955, 0, 0.4949], ["Sb", "1b", 0.3691, 0.5, 0.6189], ["As", "1a", 0.2455, 0, 0.2447], ["As", "1b", 0.1212, 0.5, 0.8745], ["As", "1b", 0.6196, 0.5, 0.3692], ["As", "1b", 0.8733, 0.5, 0.1222]], "relaxed_in": "r²SCAN", "starting_structure": "a calculated one from the Open Quantum Materials Database"}, "values": {"host_band_gap_eV": 1.5, "stable_charges": [1, 0], "transition_levels": [{"charges": "+1/0", "above_valence_band_eV": 1.48, "below_conduction_band_eV": 0.01, "kind": "shallow donor"}], "formation_energy_with_fermi_level_at_valence_band_top_eV": {"+1": 0.76, "0": 2.24}, "formation_energy_with_fermi_level_in_mid_gap_eV": 1.51, "growth_for_these_energies": {"favours_the_defect": "most", "chemical_potentials_from_elements_at_0_K_eV": {"S": -1.58, "As": -0.83}, "in_equilibrium_with": ["the phases into which the crystal would decompose, in its place", "solid TiRhAs from OQMD", "solid TiRhSb (structure by analogy)", "solid Ti₃S₄ (structure by analogy)", "solid Ti₂Rh₅Sb from Alexandria"]}}, "ground_state": {"method": "r²SCAN", "program": "our DFT code", "energy_above_hull_meV_per_atom": 18, "magnetic_order": "none"}, "notes_on_the_results": {"notes": ["Charges from +1 to −1 were calculated, in a supercell of 72 atoms whose images lie 10.4 Å apart. There, at one mean-value k-point, away from Γ, VASP relaxed twelve defect structures with PBEsol, and then, with r²SCAN, the best at each charge that the defect held. A relaxation stops, often at its first step in the second functional, once it is predicted to gain under 4 meV more in the first or 8 meV in the second, and that gain is counted. One that runs out of steps may have up to 50 meV left. The size correction (after Kumagai and Oba) uses a static permittivity of 25 to 26 by axis. Of three sites it is on the one that is lowest at a charge of +1, by 0.01 and 0.03 eV in PBEsol. Its other charges were started only there, and on another site its levels may differ. Of the four sites that As has, only three were calculated.", "Aligned by the mean electrostatic potential, HSE06's valence-band top lies 0.22 eV below r²SCAN's, and its conduction-band bottom 0.33 eV above r²SCAN's, whose gap is 0.95 eV with the supercell's settings. These values leave out spin–orbit coupling, which narrows the ground state's gap by 0.04 eV. Unless it is said below, a deep level stays put while those edges move, so its depth changes by that edge's shift.", "The level (+1/0) is shallow: no deeper state of its electron was found by a search that began in PBEsol, and a hydrogen-like model with a calculated band mass of 0.66 free-electron masses binds it by roughly 0.014 eV.", "At a charge of +1, it has 4 Rh at 2.48 to 2.52 Å and 6 Ti at 2.97 to 3.06 Å, where As had 4 Rh at 2.53 to 2.57 Å and 6 Ti at 2.95 to 3.03 Å.", "These energies put the crystal 18 meV per atom above its competing phases of other formulas, which is within the functional's error, so it is taken as level with them, which narrows the chemical potentials' range or fixes them.", "This method can miss carriers that trap themselves on low-spin Co in its oxides, so it may miss one on Rh here, and a shallow level may in truth be deep. At a charge of −1 the extra electrons spread widely from each of the search's usual starting structures that settled in PBEsol, whose conduction band lies too low. So four distorted starting structures were relaxed again at a k-point where that band lies 0.30 eV higher. None gave a settled structure with those electrons localised in the gap. A DX centre isn't ruled out.", "The remaining notes are on the crystal's structure and ground state.", "Without spin–orbit coupling, a narrow gap in r²SCAN of a compound of Sb, Te, Hg or Tl can be too wide as well as too narrow."], "on_the_method": {"known_error": "Twenty donors' levels were 0.15 eV from measured ones on average, but the seven deeper than 0.1 eV were 0.4 off and the worst 1.4; formation energies were 0.5 eV off for Schottky and Frenkel pairs, nearly all in halides, and a like calculation of neutral oxygen vacancies was 0.8 eV off."}}, "run_times": {"this_property": ["Our DFT code, r²SCAN single point (24 atoms, 24 k-points): 48 s on 4 vCPUs (Intel Xeon).", "Our DFT code, HSE06 single point with band energies (24 atoms, 48 k-points, bands at 3 k-points): 10 min on 32 vCPUs (Intel Xeon).", "Our DFT code, r²SCAN single point with band energies (24 atoms, 48 k-points, bands at 4 k-points): 10 s on 16 vCPUs (AMD EPYC).", "Our DFT code, r²SCAN DFPT Γ-point phonons, permittivity and Born charges with their ground state (24 atoms, 60 k-points, further k-points of its own for the field's response): 14 min on 16 vCPUs (Intel Xeon).", "pydefect, finite-size charge corrections, 11 runs: 2 to 3 s each on 4 vCPUs (Intel Xeon), summing to 26 s.", "Its runs, timed or not, include those on the perfect crystal, and any on an element, but not those behind its hull of competing phases."]}}